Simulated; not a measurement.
{"material": "amorphous As₄₁Ge₂₉Te₃₀", "nominal_atomic_percent": {"As": 41.0, "Ge": 29.0, "Te": 30.0}, "how_its_cells_were_made": "A learned potential (a NEP) cooled 6 melts of about 100 atoms (starting temperature 1200 K) at 0.7 K/ps, under 0.3 GPa, and another, PET-MAD, annealed them. VASP, in r²SCAN+rVV10 without spin, then relaxed each glass's atoms and volume at 0 K. The melts were cooled under a load, which was chosen to bring six trial glasses near their measured densities. So fast a quench leaves more disorder than a real glass has, and the composition may really crystallise or unmix.", "cells": 6, "density": {"method": "The volume that VASP's r²SCAN+rVV10 gave after the learned potential's quench.", "known_error": "It was about 4% under the measured density in 32 chalcogenide glasses and films.", "g_per_cm3": 5.23}, "thermal_conductivity": {"method": "Calculated by the harmonic theory of Allen and Feldman, in r²SCAN+rVV10 without spin, by our plane-wave PAW DFT code. That relaxed each cell's atoms again at its volume, to 0.003 eV/Å, and found its force constants by perturbation theory, at 300 eV and Γ. They were interpolated to 4×4×4 wavevectors, with the long-ranged forces of the Born charges. Those forces are left out in cells 1, 2, 4, 5 and 6, and the levels there are smeared by 0.05 eV. A mode's diffusivity sums its couplings to the others by the heat flux, and we gave that sum's delta function a Gaussian's standard deviation of 0.38 to 0.43 meV, which is four spacings of the lower half of the modes. The modes have Bose–Einstein statistics, and the structure is frozen at every temperature. Anharmonicity, the long free paths of sound waves, any electrons' heat and a film's interfaces are left out.", "known_error": "It usually reads low, and it failed its check on changes. For about 35 chalcogenide glasses and films at room temperature, it gave a median of about 0.75 of the measured value, and 0.6 to 1.15 for eight in ten. Most bulk selenides read about 0.7, as did Ge₂Sb₂Te₅, the best-measured film, while one laboratory's films and two Te-rich glasses mostly read high. It followed the changes among bulk Ge–Ga–Se glasses, but among like tellurides it did worse than assuming none. Other temperatures are unchecked, and many such glasses soften or crystallise below 600 K.", "numerical_tests": "In tests on about ten chalcogenide cells, another k-point moved the value at 300 K by up to 4%, and the recommended 500 eV by about 1% at most. Leaving out the Born charges' forces lowered it by 2 to 6%. VASP's force constants, with our own sum, gave 7% more in one cell. Twice the atoms moved GeSe₂'s by −1 ± 3%.", "at_300_k_w_per_m_k": 0.159, "its_standard_error_over_the_cells": 0.005, "by_cell_at_300_k_w_per_m_k": {"1": 0.161, "2": 0.146, "3": 0.179, "4": 0.152, "5": 0.169, "6": 0.147}, "thermal_diffusivity_at_300_k_mm2_per_s": 0.115, "by_temperature_w_per_m_k": {"100 K": 0.145, "150 K": 0.153, "200 K": 0.156, "250 K": 0.158, "300 K": 0.159, "400 K": 0.16, "500 K": 0.161, "600 K": 0.161}, "notes_on_the_results": {"cautions": ["Cell 2: Its response to a field was very uneven, or off by over 10% by the program's estimate, so it was run again without the field."]}}, "minimum_thermal_conductivity": {"method": "Cahill and Pohl's formula, for comparison, with the speeds of sound from Voigt's averages of VASP's r²SCAN+rVV10 elastic constants. For those a learned potential proposed how the ions follow a strain.", "known_error": "It reads high. For about 35 chalcogenides, the value at 300 K was a median 1.3 times the measured one, and 1.1 to 2.1 for eight in ten. Such cells' Young's moduli average about 14% under the measured ones, so the speeds are probably a little low.", "longitudinal_and_transverse_speeds_km_per_s": [2.66, 1.47], "at_300_k_w_per_m_k": 0.33, "at_high_temperature_w_per_m_k": 0.33}, "thermodynamics": {"method": "Our harmonic sums over the same r²SCAN+rVV10 modes of our DFT code, at constant volume.", "known_error": "They weren't checked against measurements. They leave out anharmonicity, expansion, the glass transition and the configurational entropy.", "heat_capacity_j_per_g_k": {"100 K": 0.199, "150 K": 0.235, "200 K": 0.251, "250 K": 0.26, "300 K": 0.265, "400 K": 0.27, "500 K": 0.272, "600 K": 0.274}, "vibrational_entropy_at_300_k_j_per_k_and_mole_of_atoms": 41.5, "zero_point_energy_mev_per_atom": 25.1}, "vibrations": {"method": "Our sums over the same harmonic r²SCAN+rVV10 modes and Allen–Feldman diffusivities of our DFT code, with the cells pooled. A participation ratio is 1 where all atoms share a mode's energy equally.", "known_error": "They weren't checked against measurements. In four cells of various glasses, VASP's wavenumbers agreed within about 5 cm⁻¹ (root mean square). So small a cell describes the lowest band poorly, and overstates a localised mode's participation ratio.", "columns": ["per cent of the modes", "their mean diffusivity in mm²/s", "per cent of the conductivity at 300 K", "their mean participation ratio at Γ", "per cent of the infrared intensity at Γ, by the Born charges of cell 3"], "by_wavenumber_per_cm": {"0 to 20": [1.6, 0.605, 8.6, 0.32, 0.1], "20 to 40": [7.7, 0.31, 21.8, 0.38, 2.9], "40 to 60": [11.4, 0.232, 24.0, 0.41, 4.8], "60 to 80": [11.9, 0.174, 18.7, 0.45, 6.7], "80 to 100": [10.1, 0.123, 11.2, 0.45, 5.2], "100 to 120": [6.5, 0.079, 4.6, 0.34, 6.0], "120 to 140": [5.3, 0.046, 2.1, 0.22, 13.4], "140 to 160": [5.3, 0.03, 1.4, 0.17, 11.9], "160 to 180": [6.2, 0.028, 1.5, 0.15, 14.4], "180 to 200": [6.4, 0.023, 1.2, 0.13, 8.0], "200 to 220": [8.4, 0.027, 1.9, 0.16, 11.2], "220 to 240": [9.3, 0.024, 1.9, 0.17, 6.5], "240 to 260": [7.2, 0.017, 1.0, 0.11, 6.3], "260 to 280": [2.4, 0.008, 0.2, 0.05, 1.7], "280 to 300": [0.3, 0.001, 0.0, 0.03, 1.0]}}, "run_times": ["r²SCAN+rVV10 relaxation, perturbation theory and Allen–Feldman sums in our DFT code, 5 runs (97 to 103 atoms): 790 to 1,061 s each on 16 vCPUs (AMD EPYC).", "r²SCAN+rVV10 relaxation, perturbation theory with a field and Allen–Feldman sums in our DFT code, 2 runs (97 to 103 atoms): 1,190 to 1,242 s each on 16 vCPUs (AMD EPYC)."]}